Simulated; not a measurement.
{"formula": "MnCu5Zn8", "space_group": "C2", "property": "electric field gradients and quadrupole couplings", "method": {"name": "r²SCAN", "program": "dft", "known_error": "In our tests on 74 crystals, none a known magnet or with a U, 83 quadrupole couplings lay typically 10% from the measured ones, but small ones can be far off, and in four salts with nearly degenerate d orbitals Fe's Mössbauer splittings were mostly 1.6 to 3 times too large."}, "notes": ["The gradients are for atoms at rest. Vzz is the tensor's principal value of largest size. A coupling is the size of eQVzz/h, for the isotope's tabulated quadrupole moment Q (Stone, IAEA, INDC(NDS)-0833, 2021). A site's number counts its element's sites in the structure's order.", "At Mn, Zn1, Zn2, Zn3 and Zn4, a coarser mesh of k-points may change the gradient by up to a quarter, or by 0.04 × 10²¹ V/m² where it is small.", "The gradients are those of the magnetic state, whose order, uneven filling of the orbitals or slight distortion can give a site a gradient or an asymmetry that the structure's symmetry forbids. Where it makes a site's atoms differ, the largest is given. An NQR line leaves out the hyperfine field of that order, which would split it.", "The remaining notes are on the crystal's structure and ground state.", "r²SCAN can give a metal moments that are too large, or that the real one lacks, and can choose the wrong order."], "caution": "Some of these results are doubtful; see the notes after them.", "values": {"sites": {"Mn": {"Vzz_1e21_V_per_m2": 6.61, "asymmetry": 0.21, "isotope": "55Mn", "quadrupole_coupling_size_MHz": 52.7, "highest_NQR_line_MHz": 15.7}, "Cu1": {"Vzz_1e21_V_per_m2": -2.29, "asymmetry": 0.68, "Vzz_axis": "towards a neighbouring Cu", "isotope": "63Cu", "quadrupole_coupling_size_MHz": 12.2, "highest_NQR_line_MHz": 6.56}, "Cu2": {"Vzz_1e21_V_per_m2": 1.29, "asymmetry": 0.41, "Vzz_axis": "at 59° to its shortest bond (to Zn)", "isotope": "63Cu", "quadrupole_coupling_size_MHz": 6.86, "highest_NQR_line_MHz": 3.53}, "Cu3": {"Vzz_1e21_V_per_m2": -1.57, "asymmetry": 0.69, "Vzz_axis": "at 36° to its shortest bond (to Cu)", "isotope": "63Cu", "quadrupole_coupling_size_MHz": 8.37, "highest_NQR_line_MHz": 4.51}, "Zn1": {"Vzz_1e21_V_per_m2": 2.52, "asymmetry": 0.74, "isotope": "67Zn", "quadrupole_coupling_size_MHz": 7.44, "highest_NQR_line_MHz": 2.06}, "Zn2": {"Vzz_1e21_V_per_m2": 2.86, "asymmetry": 0.88, "isotope": "67Zn", "quadrupole_coupling_size_MHz": 8.43, "highest_NQR_line_MHz": 2.27}, "Zn3": {"Vzz_1e21_V_per_m2": 5.78, "asymmetry": 0.18, "isotope": "67Zn", "quadrupole_coupling_size_MHz": 17.0, "highest_NQR_line_MHz": 5.08}, "Zn4": {"Vzz_1e21_V_per_m2": -2.12, "asymmetry": 0.82, "isotope": "67Zn", "quadrupole_coupling_size_MHz": 6.26, "highest_NQR_line_MHz": 1.71}}}, "structure": {"cell": {"a": 11.043, "b": 6.496, "c": 6.412, "beta": 124.75}, "sites": [["Mn", "2a", 0, 0, 0], ["Cu", "2b", 0, 0.2986, 0.5], ["Cu", "4c", 0.0428, 0.6607, 0.7573], ["Cu", "4c", 0.0958, 0.3389, 0.2421], ["Zn", "4c", 0.1147, 0.9514, 0.504], ["Zn", "4c", 0.1818, 0.6969, 0.2281], ["Zn", "4c", 0.1963, 0.3343, 0.9833], ["Zn", "4c", 0.211, 0.5622, 0.641]], "relaxed_in": "r²SCAN", "starting_structure": "a calculated one from the Alexandria database"}, "ground_state": {"method": "r²SCAN", "program": "dft", "energy_above_hull_meV_per_atom": 79, "magnetic_order": "ferromagnetic"}, "notes_on_the_results": {"notes": ["By Löwdin's projections, Cu1's d orbitals hold 9.82 electrons, and dxy + dx²−y² − (dxz + dyz)/2 − dz² is 0.00, with z along the axis of Vzz; Cu2's d orbitals hold 9.82 electrons, and dxy + dx²−y² − (dxz + dyz)/2 − dz² is −0.01, with z along the axis of Vzz; Cu3's d orbitals hold 9.81 electrons, and dxy + dx²−y² − (dxz + dyz)/2 − dz² is +0.02, with z along the axis of Vzz. These counts move charge from anions to cations, so they compare only between sites with like neighbours, and to about 0.03 electron. A positive imbalance makes Vzz more positive, but uneven p orbitals, which aren't counted, often outweigh it.", "Where the asymmetry is near 1, Vzz's sign and axis say little."]}, "run_times": {"this_property": ["r²SCAN single point with electric field gradients, 2 runs (14 atoms, spin-polarised): 2.2 min (8×8×8 k-mesh) and 3.7 min (10×10×10 k-mesh) on 16 vCPUs (Intel Xeon).", "r²SCAN single point (14 atoms, 8×8×8 k-mesh, spin-polarised): 1.8 min on 16 vCPUs (AMD EPYC).", "Together these used 2.1 vCPU-hours."]}}